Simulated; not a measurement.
{"formula": "K2PbPuTe4", "space_group": "P2/m", "property": "Bader charges", "method": {"name": "r²SCAN+rVV10, with Bader's analysis of the density", "program": "our DFT code", "known_error": "In our tests on over 100 crystals, our DFT code's and VASP's mean charges of an element differed by 0.01 e in the median, and by about 0.3 e at most, in perchlorates, where our DFT code's match a calculation with all the electrons."}, "notes": ["Sites are numbered by element in the order of the structure's list, and are given only where an element's atoms differ by 0.05 e or more.", "A Bader charge is not an oxidation state: in a salt it's usually smaller, and in an alloy it also counts how the atoms share the space.", "Our own script averages the atoms' charges, and gives any maximum of the density on a bond between two like atoms of a non-metal or metalloid to those atoms.", "The values leave out spin–orbit coupling.", "The remaining notes are on the crystal's structure and ground state.", "A partly filled 5f shell has several states in r²SCAN, and a calculation can end in one that is up to 0.1 eV per atom above the lowest, with another gap and another ranking of the magnetic orders.", "Without spin–orbit coupling, the gap in r²SCAN+rVV10 of a compound of Pb, Bi or Po can be far wider than the real one, as it is in PbTe and Bi₂Te₃.", "r²SCAN+rVV10 can choose the wrong magnetic order, or give one to a crystal that really has none."], "caution": "The crystal's structure or ground state is in some doubt; see the notes after the results.", "structure": {"cell": {"a": 7.984, "b": 4.586, "c": 8.437, "beta": 107.91}, "sites": [["K", "1a", 0, 0, 0], ["K", "1e", 0.5, 0.5, 0], ["Pb", "1f", 0, 0.5, 0.5], ["Pu", "1g", 0.5, 0, 0.5], ["Te", "2m", 0.2558, 0, 0.7148], ["Te", "2n", 0.2751, 0.5, 0.289]], "relaxed_in": "r²SCAN+rVV10", "starting_structure": "a calculated one from the Alexandria database"}, "values": {"mean_charges_e": {"K": 0.79, "Pb": 0.79, "Pu": 1.65, "Te": -1.01}, "charges_of_unlike_sites_e": {"Te1": -0.96, "Te2": -1.05}, "mean_basin_volumes_Å3": {"K": 22.8, "Pb": 27.5, "Pu": 22.6, "Te": 49.6}}, "ground_state": {"method": "r²SCAN+rVV10", "program": "our DFT code", "energy_above_hull_meV_per_atom": 24, "magnetic_order": "antiferromagnetic"}, "notes_on_the_results": {"notes": ["The remaining notes are on the crystal's structure and ground state.", "The ground state's moments on plutonium are the spins alone, without the orbital moments that spin–orbit coupling brings. The real moments on plutonium, and their order, may be quite different, or they may vanish."]}, "run_times": {"this_property": ["Our DFT code, r²SCAN+rVV10 single point with Bader charges (16 atoms, 64 k-points, spin-polarised): 7.3 min on 16 vCPUs (AMD EPYC)."]}}